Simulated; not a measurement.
{"formula": "RhVO4", "space_group": "Cmcm", "property": "lattice thermal conductivity", "of": {"temperature_K": 600}, "method": {"name": "the phonons' Boltzmann equation with three-phonon, four-phonon and isotope scattering, and wave-like tunnelling between branches, on forces from r²SCAN", "program": "The DFT code, phono3py 4.13 and FourPhonon 1.3, with our own scripts for the force constants", "known_error": "In our test of r²SCAN near 300 K on 44 crystals that are bonded in three dimensions, it lay typically 13% above single crystals' measured values and 50% above polycrystals', and one in ten was off by a factor of 2."}, "notes": ["The conductivity is a mean over directions, for the perfect lattice as it is at 0 K, whether or not that survives to this temperature.", "The force constants were fitted to the forces in 118 randomly displaced supercells, with Born charges found by perturbation theory with r²SCAN.", "The strongest bonds set the cubic forces' share, which says little of a loosely held atom.", "The carriers' medians are weighted by the heat that each mode carries, and that of the free path needn't be the product of the other two. These medians follow whichever modes still carry the heat, so more scattering can raise them.", "Branches are counted from the lowest at each wavevector.", "The phonons' mesh has 810 wavevectors, and a listed mode's share of the heat is that of all its equivalent wavevectors together. The modes nearest Γ also stand for the longer waves that the mesh misses, so their shares, and those of the lowest frequencies, depend on the mesh.", "Tunnelling between branches is in the conductivity, and is left out of the shares of the heat and of the medians.", "The crystal is taken as perfectly ordered, and any mixing of its elements on one kind of site, as in a solid solution, would usually lower the conductivity, and greatly if their masses differ widely.", "An element's sites are numbered in the order in which the structure lists them.", "Wavevectors q are in the reciprocal axes of the conventional cell."], "caution": "The crystal's structure or ground state is in some doubt; see the notes after the results.", "structure": {"cell": {"a": 5.555, "b": 8.363, "c": 6.203}, "sites": [["Rh", "4a", 0, 0, 0], ["V", "4c", 0, 0.3536, 0.25], ["O", "8f", 0, 0.2356, 0.0357], ["O", "8g", 0.2344, 0.9778, 0.25]], "relaxed_in": "r²SCAN", "starting_structure": "a calculated one from the Open Quantum Materials Database"}, "values": {"conductivity_W_per_m_K": 15, "conductivity_by_axis_W_per_m_K": {"a": 13, "b": 12, "c": 19}, "isotopically_pure_conductivity_W_per_m_K": 15, "conductivity_in_100_nm_grains_W_per_m_K": 8.8, "conductivity_by_axis_within_one_100_nm_grain_W_per_m_K": {"a": 7.7, "b": 7.4, "c": 11}, "frequency_below_which_heat_is_carried_in_100_nm_grains_cm-1": {"50%": 101, "90%": 274}, "percent_of_heat_by_the_lowest_three_branches_in_100_nm_grains": 69, "lattice_thermal_diffusivity_mm2_per_s": 4.8, "isochoric_heat_capacity_MJ_per_m3_K": 3.11, "heat_carriers": {"median_free_path_nm": 51, "median_speed_km_per_s": 3.4, "median_lifetime_ps": 15, "percent_of_heat_capacity_that_carries_half_the_heat": 1.2}, "frequency_below_which_heat_is_carried_cm-1": {"50%": 75, "90%": 224}, "percent_of_heat_by_frequency_cm-1": {"0 to 50": 30, "50 to 100": 37, "100 to 150": 17, "150 to 200": 4, "200 to 250": 4, "250 to 300": 4, "over 300": 4}, "percent_of_heat_by_branch": {"1": 29, "2": 32, "3": 20, "4": 3, "5": 3, "6": 1, "7 to 36": 12}, "modes_that_carry_the_most_heat": [{"branch": 3, "at": "q = (0, 0, 1/9)", "equivalent_wavevectors": 2, "frequency_cm-1": 37, "speed_km_per_s": 6.1, "lifetime_ps": 89, "percent_of_heat": 2.4}, {"branch": 2, "at": "q = (1/9, 0, 1/9)", "equivalent_wavevectors": 4, "frequency_cm-1": 31, "speed_km_per_s": 3.5, "lifetime_ps": 130, "percent_of_heat": 2.3}, {"branch": 1, "at": "q = (0, 0, 1/9)", "equivalent_wavevectors": 2, "frequency_cm-1": 21, "speed_km_per_s": 3.5, "lifetime_ps": 220, "percent_of_heat": 2.0}, {"branch": 2, "at": "q = (1/9, 1/5, 1/9)", "equivalent_wavevectors": 8, "frequency_cm-1": 42, "speed_km_per_s": 3.5, "lifetime_ps": 53, "percent_of_heat": 1.8}, {"branch": 2, "at": "q = (1/9, 0, 0)", "equivalent_wavevectors": 2, "frequency_cm-1": 22, "speed_km_per_s": 3.2, "lifetime_ps": 200, "percent_of_heat": 1.7}, {"branch": 2, "at": "q = (0, 1/5, 0)", "equivalent_wavevectors": 2, "frequency_cm-1": 31, "speed_km_per_s": 3.8, "lifetime_ps": 100, "percent_of_heat": 1.6}, {"branch": 3, "at": "q = (1/9, 0, 1/9)", "equivalent_wavevectors": 4, "frequency_cm-1": 57, "speed_km_per_s": 6.2, "lifetime_ps": 28, "percent_of_heat": 1.6}, {"branch": 2, "at": "q = (0, 0, 1/9)", "equivalent_wavevectors": 2, "frequency_cm-1": 23, "speed_km_per_s": 3.9, "lifetime_ps": 140, "percent_of_heat": 1.5}], "heat_capacity_weighted_anharmonic_linewidth_percent_of_frequency": 1.7, "cubic_forces_at_classical_thermal_displacements_percent_of_harmonic": 20, "four_phonon_percent_of_heat_carrying_phonons_scattering": 7, "tunnelling_percent_of_conductivity": 2}, "ground_state": {"method": "r²SCAN", "program": "dft", "energy_above_hull_meV_per_atom": 0, "magnetic_order": "none"}, "notes_on_the_results": {"notes": ["The conductivity would be 8% higher without four-phonon scattering, and unchanged in the relaxation-time approximation.", "Our own correction for the longest sound waves, which phono3py's mesh samples poorly, gives 11% of the conductivity.", "The grains' walls are taken to scatter every phonon. The conductivity in grains includes 0.31 W/(m K) of tunnelling, which was calculated again with the walls' scattering added to the modes' widths. The values by axis within one grain include tunnelling.", "By the fitted force constants, the lowest optical mode at Γ is 152 cm⁻¹, moving the atoms mostly along c, with 52% of its kinetic energy on O (52% on O1) and 48% on V; and the lowest mode of the waves that double the cell, at q = (1/2, 1/2, 0), is 81 cm⁻¹, with 50% of its kinetic energy on Rh, 29% on O (17% on O1 and 12% on O2) and 21% on V. A mode can be low because its atoms are heavy, so these shares needn't show which atom is held most loosely.", "A separate calculation of its harmonic spectrum, by frozen waves, found no imaginary mode at its own wavevectors.", "The remaining notes are on the crystal's structure and ground state.", "In our tests on compounds of Rh, Ir, Pd, Pt or Au with oxygen or a halogen, so narrow a gap in r²SCAN was typically 45 to 65% narrower than HSE06's, which may itself be too wide."]}, "run_times": {"this_property": ["Drawing of randomly displaced supercells: 2 s on 4 vCPUs (AMD EPYC).", "r²SCAN single point, 78 runs: from 5 s (48 atoms, 12 k-points) to 36 s (48 atoms, 16 k-points) on 16 vCPUs, summing to 14 min.", "r²SCAN single point, 44 runs: from 19 s (36 atoms, 2×2×2 k-mesh) to 52 s (60 atoms, 6 k-points) on 4 vCPUs (Intel Xeon), summing to 25 min.", "r²SCAN DFPT permittivity and Born charges with their ground state (12 atoms, 144 k-points, further k-points of its own for the field's response): 32 s on 16 vCPUs (Intel Xeon).", "phono3py and FourPhonon, phonon Boltzmann transport with three-phonon scattering and randomly sampled four-phonon processes, after a fit of force constants to given forces (12 atoms, 810 three-phonon q-points): 4.6 min on 16 vCPUs (AMD EPYC).", "Together these used 6.6 vCPU-hours."]}}